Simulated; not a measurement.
{"molecule": "ScH(NHMe)2", "what": "How hydridobis(methylamido)scandium ionises, takes up an electron and breaks into ions, in the gas", "formula": "C2H9N2Sc", "ligands": {"NHMe": "methylamido"}, "about": "Each species is calculated as one molecule in vacuum, in its lowest form found. Molecules are chosen to fill series, and some have never been made.", "series": ["The ions of MH(NHMe)2, in the gas", "The ions of ScHX2, in the gas", "The ions of ScH₃₋ₙ(NHMe)ₙ, in the gas", "Ions by the loss of H from MH(NHMe)2, in the gas", "Ions by the loss of H from ScHX2, in the gas", "Ions by the loss of NHMe from MH(NHMe)2, in the gas", "Ions by the loss of X from ScHX2, in the gas"], "method": {"program": "PySCF 2.15.1, with density fitting. Our own code converges most of its orbitals, by direct minimisation, moves the atoms, and does some of its sums in a faster order.", "structures": "Relaxed in ωB97X-D3(BJ) and def2-TZVP (def2-SVP on C and H past 12 atoms), with core potentials beyond Kr, and with diffuse s and p functions for an anion. Differences of its forces gave the harmonic vibrations. Hirshfeld's charges and spins rest on spherical, spin-restricted Hartree–Fock atoms in their ground configurations, with fractional fillings.", "search": "A neutral's shapes, conformers and spins were searched with the learned potential OrbMol-v2, and then with DFT. Each ion was relaxed in its likely spins, first in def2-SVP, from the neutral's structure, from forms that the potential proposed and, with up to 8 atoms, from stretched and bent ones. It's the lowest form that any start reached, even if its bonds changed. Other isomers weren't searched for, and may lie lower.", "energies": "Differences of single points on those structures, with all electrons and scalar relativity (X2C), in x2c-TZVPPall with diffuse s, p and d functions (on H, x2c-TZVPall with a diffuse s). Each electronic state is the lowest found in ωB97X-D3(BJ), and the other methods start from it. Open shells are unrestricted, and so is a singlet where that was found to lower it. The main method is ωB97M-V, whose VV10 term is added after convergence, and B2GP-PLYP is a double hybrid. Each species has the spin that is lowest in ωB97M-V, unless all three other functionals put another lower. PBE0, and r²SCAN more so, tend to spread a hole or an extra electron too widely, which makes such ions too stable. An anion counts only if it holds its electron, in ωB97M-V and at its own structure, since the energy of one that doesn't depends on the basis.", "CCSD(T)": "On BHandHLYP's determinant of the same state, in x2c-QZVPPall with diffuse s to f functions (on H, x2c-TZVPPall with diffuse s and p). The empty orbitals are cut to the natural ones with fillings over about 10⁻⁴, and MP2 adds the rest. The valence is correlated, with the outer core of groups 1 to 12 and the filled d shell of groups 13 and 14. It isn't extrapolated to a complete basis.", "shared_terms": "Every method's value includes the same spin–orbit shift, from two-component X2C with Boettger's screening, in a split-valence basis, with 30% exact and 70% non-collinear Slater exchange, whose spin part is scaled where a transition metal's spin would otherwise change. In tests that scaling itself lowered a state by up to 0.14 eV (2% of an ionisation energy), and which states had it isn't recorded. The shift can also miss much of a degenerate level's lowering, which matters most in small radicals of heavy metals. Adiabatic values and thresholds are for 0 K, with the same unscaled zero-point energies. Vertical ones have none. An affinity is positive where the anion lies below the neutral.", "neutrals_whose_search_was_refined_in_PBE0-D3(BJ)_in_dft": ["ScH(NHMe)2", "Sc(NHMe)2", "NHMe"]}, "checks_against_measurements": ["On 24 measured vertical ionisation energies of transition metals' compounds (d⁰ and d¹⁰ halides and oxides, metallocenes and two carbonyls), ωB97M-V is off by a mean of 0.22 eV (2.3%), which passes the limit of 5% that was set beforehand, as do its trends. It had no case like this one, so this counts as unchecked.", "On 23 measured adiabatic ionisation energies of transition metals' compounds (small oxides, carbonyls, Cp compounds and three monofluorides), ωB97M-V is off by a mean of 0.22 eV (2.9%), which passes the limit of 5% that was set beforehand, as do its trends. It had no case like this one, so this counts as unchecked.", "On 36 measured adiabatic electron affinities of transition metals' compounds (mostly oxides and carbonyls, with only two halides), ωB97M-V is off by a mean of 0.20 eV (9.8%), which passes the limit of 12% that was set beforehand, as do its trends. It had no case like this one, so this counts as unchecked.", "On 14 measured vertical detachment energies (two thirds of them of metal halides' closed-shell anions), ωB97M-V is off by a mean of 0.13 eV (2.7%), but that is too few to judge. It gave no value for 1 more. Its mean signed error is -2.0%, and its largest is 0.22 eV. Its differences between related molecules are 17% off, and 5 of the 5 that are clearly not zero have the right sign. The other methods' mean errors are PBE0-D3(BJ) 11.1% on 14, r²SCAN-D4 15.0% on 14, B2GP-PLYP-D3(BJ) 5.4% on 14, CCSD(T) 1.2% on 14.", "On 16 measured thresholds of dissociative ionisation (of halomethanes, three hydrides and three carbonyls), ωB97M-V is off by a mean of 0.25 eV (2.1%), which passes the limit of 3% that was set beforehand, as do its trends. It had no case like this one, so this counts as unchecked.", "Vertical affinities and the other thresholds have no check of their own."], "check_of_the_search": "120 of these molecules, of up to 25 atoms, were drawn at random and calculated again from other starts, with twice the search. Of 63 main-group ones, 59 kept their ionisation energies and adiabatic affinity within 0.05 eV (about 0.5% of an ionisation energy), and in 1 a value changed by over 0.2 eV or only one search found the ion. Of 57 with a transition metal, 54 kept their ionisation energies and adiabatic affinity within 0.05 eV (about 0.5% of an ionisation energy), and in none a value changed by over 0.2 eV or only one search found the ion.", "check_in_a_second_code": "Psi4 1.11 repeated ωB97M-V's single points for 56 small molecules drawn at random, from its own first guess and with no search for the electronic state. Of 99 adiabatic ionisation energies and affinities, 88 agree within 0.02 eV (about 0.2% of an ionisation energy, or 1% of an affinity), and 9 differ by over 0.1 eV. In 8 of those Psi4's total energies are the higher, as they would be if it stopped in a higher state. The median difference is 0.3 meV. ", "doubts": ["Some of these results are doubtful; see the notes after them."], "ionisation": {"vertical_ionisation_energy": {"eV": {"ωB97M-V": 8.57, "PBE0-D3(BJ)": 8.14, "r²SCAN-D4": 7.91, "B2GP-PLYP-D3(BJ)": 8.58, "CCSD(T)": 8.66}, "agreement": "They agree on its sign, and span 0.75 eV (9% of ωB97M-V's).", "of_which_eV": {"spin–orbit": 0.0}}, "adiabatic_ionisation_energy": {"the_ion_is": "rearranged", "eV": {"ωB97M-V": 6.56, "PBE0-D3(BJ)": 6.45, "r²SCAN-D4": 6.48, "B2GP-PLYP-D3(BJ)": 6.6, "CCSD(T)": 6.74}, "agreement": "They agree on its sign, and span 0.29 eV (4% of ωB97M-V's).", "of_which_eV": {"zero-point": 0.23, "spin–orbit": 0.0}}, "the_ion's_relaxation_from_the_neutral's_structure_in_ωB97M-V_eV": -2.24, "the_orbital_that_is_emptied_in_ωB97M-V": {"percent_on": {"N 2p": 79, "H 1s": 11, "Sc 3d": 6}, "rms_radius_Å": 1.7, "without_that_electron_it_is_a": "doublet"}, "notes": ["ScH(NHMe)2⁺ has 1 stretched or broken Sc–H bond (2.84 Å) and 1 new N–H contact at a bonding distance (1.02 Å).", "A spectrum is unlikely to show the adiabatic value, since that form is so unlike the neutral, and a barrier may lie between them.", "In the search's def2-SVP, the lowest form with the neutral's bonds is a doublet 1.6 eV higher, which may not be a minimum."]}, "attachment": {"adiabatic_electron_affinity": {"eV": {"ωB97M-V": 0.15, "PBE0-D3(BJ)": 0.3, "r²SCAN-D4": 0.36, "B2GP-PLYP-D3(BJ)": 0.23, "CCSD(T)": 0.31}, "agreement": "They agree on its sign, and span 0.21 eV (140% of ωB97M-V's).", "of_which_eV": {"zero-point": 0.07, "spin–orbit": 0.0}}, "anion's_vertical_detachment_energy": {"eV": {"ωB97M-V": 0.46, "PBE0-D3(BJ)": 0.62, "r²SCAN-D4": 0.63, "B2GP-PLYP-D3(BJ)": 0.54, "CCSD(T)": 0.61}, "agreement": "They agree on its sign, and span 0.17 eV (37% of ωB97M-V's).", "of_which_eV": {"spin–orbit": 0.0}}, "the_extra_electron's_orbital_in_the_relaxed_anion_in_ωB97M-V": {"percent_on": {"Sc 4s": 32, "Sc 3d": 30, "beyond the free atoms' filled and partly filled shells": 33}, "rms_radius_Å": 2.5, "without_that_electron_it_is_a": "singlet"}, "notes": ["At the neutral's structure, ScH(NHMe)2⁻ isn't bound in these calculations, so no vertical affinity is given."]}, "breaking": {"a_threshold_is": "The least energy that an electron has to bring, for two parts at rest in their lowest forms. An ion can appear later than that, since no barrier or rate of breaking is calculated, and attachment happens only at the molecule's resonances, which aren't calculated either. A negative threshold means that the step gives out energy. To break a bond into neutrals or an ion pair, an electron usually has to excite the molecule first, which can take several eV more than the energy given. Only the breaks that are listed were calculated, and another, such as one within a ligand or the loss of H2 or HX, may need less.", "breaks": [{"parts": [{"species": "Sc(NHMe)2", "name": "bis(methylamido)scandium", "spins": {"Sc(NHMe)2": "doublet", "Sc(NHMe)2⁺": "singlet", "Sc(NHMe)2⁻": "singlet"}, "in_ωB97M-V_eV": {"adiabatic ionisation energy": 5.45, "adiabatic electron affinity": 0.65}}, {"species": "H", "name": "hydrogen atom", "spins": {"H": "doublet", "H⁺": "singlet", "H⁻": "singlet"}, "in_ωB97M-V_eV": {"adiabatic ionisation energy": 13.45, "adiabatic electron affinity": 0.76}}], "thresholds": [{"bond dissociation energy at 0 K": "ScH(NHMe)2 → Sc(NHMe)2 + H", "eV": {"ωB97M-V": 3.24, "PBE0-D3(BJ)": 3.02, "r²SCAN-D4": 3.09, "B2GP-PLYP-D3(BJ)": 3.1, "CCSD(T)": 3.19}, "agreement": "They agree on its sign, and span 0.22 eV (7% of ωB97M-V's).", "of_which_eV": {"zero-point": -0.15, "spin–orbit": 0.0}}, {"dissociative ionisation": "e⁻ + ScH(NHMe)2 → Sc(NHMe)2⁺ + H + 2 e⁻", "eV": {"ωB97M-V": 8.69, "PBE0-D3(BJ)": 8.5, "r²SCAN-D4": 8.46, "B2GP-PLYP-D3(BJ)": 8.61, "CCSD(T)": 8.78}, "agreement": "They agree on its sign, and span 0.32 eV (4% of ωB97M-V's).", "of_which_eV": {"zero-point": -0.13, "spin–orbit": 0.0}, "dissociation_energy_of_ScH(NHMe)2⁺_into_these_in_ωB97M-V_eV": 2.13}, {"dissociative ionisation": "e⁻ + ScH(NHMe)2 → Sc(NHMe)2 + H⁺ + 2 e⁻", "eV": {"ωB97M-V": 16.7, "PBE0-D3(BJ)": 16.66, "r²SCAN-D4": 16.7, "B2GP-PLYP-D3(BJ)": 16.68, "CCSD(T)": 16.79}, "agreement": "They agree on its sign, and span 0.13 eV (1% of ωB97M-V's).", "of_which_eV": {"zero-point": -0.15, "spin–orbit": 0.0}, "dissociation_energy_of_ScH(NHMe)2⁺_into_these_in_ωB97M-V_eV": 10.13}, {"dissociative attachment": "e⁻ + ScH(NHMe)2 → Sc(NHMe)2⁻ + H", "eV": {"ωB97M-V": 2.6, "PBE0-D3(BJ)": 2.46, "r²SCAN-D4": 2.59, "B2GP-PLYP-D3(BJ)": 2.48, "CCSD(T)": 2.38}, "agreement": "They agree on its sign, and span 0.22 eV (8% of ωB97M-V's).", "of_which_eV": {"zero-point": -0.2, "spin–orbit": 0.0}, "dissociation_energy_of_ScH(NHMe)2⁻_into_these_in_ωB97M-V_eV": 2.75}, {"dissociative attachment": "e⁻ + ScH(NHMe)2 → Sc(NHMe)2 + H⁻", "eV": {"ωB97M-V": 2.48, "PBE0-D3(BJ)": 2.44, "r²SCAN-D4": 2.41, "B2GP-PLYP-D3(BJ)": 2.59, "CCSD(T)": 2.47}, "agreement": "They agree on its sign, and span 0.18 eV (7% of ωB97M-V's).", "of_which_eV": {"zero-point": -0.15, "spin–orbit": 0.0}, "dissociation_energy_of_ScH(NHMe)2⁻_into_these_in_ωB97M-V_eV": 2.63}, {"ion pair": "e⁻ + ScH(NHMe)2 → Sc(NHMe)2⁺ + H⁻ + e⁻", "eV": {"ωB97M-V": 7.93, "PBE0-D3(BJ)": 7.92, "r²SCAN-D4": 7.78, "B2GP-PLYP-D3(BJ)": 8.11, "CCSD(T)": 8.06}, "agreement": "They agree on its sign, and span 0.33 eV (4% of ωB97M-V's).", "of_which_eV": {"zero-point": -0.13, "spin–orbit": 0.0}}]}, {"parts": [{"species": "ScH(NHMe)", "name": "hydrido(methylamido)scandium", "spins": {"ScH(NHMe)": "doublet", "ScH(NHMe)⁺": "singlet", "ScH(NHMe)⁻": "singlet"}, "in_ωB97M-V_eV": {"adiabatic ionisation energy": 5.94, "adiabatic electron affinity": 0.62}}, {"species": "NHMe", "name": "methylaminyl radical", "spins": {"NHMe": "doublet", "NHMe⁺": "singlet", "NHMe⁻": "singlet"}, "in_ωB97M-V_eV": {"adiabatic ionisation energy, to NHMe⁺ (rearranged)": 5.94, "adiabatic electron affinity": 0.39}, "notes": ["NHMe⁺ has 1 stretched or broken C–H bond (2.00 Å) and 1 new N–H contact at a bonding distance (1.02 Å).", "In the search's def2-SVP, the lowest form with the neutral's bonds is a triplet 3.9 eV higher, which may not be a minimum."]}], "thresholds": [{"bond dissociation energy at 0 K": "ScH(NHMe)2 → ScH(NHMe) + NHMe", "eV": {"ωB97M-V": 4.07, "PBE0-D3(BJ)": 3.95, "r²SCAN-D4": 3.92, "B2GP-PLYP-D3(BJ)": 4.13, "CCSD(T)": 4.25}, "agreement": "They agree on its sign, and span 0.33 eV (8% of ωB97M-V's).", "of_which_eV": {"zero-point": -0.13, "spin–orbit": 0.0}}, {"dissociative ionisation": "e⁻ + ScH(NHMe)2 → ScH(NHMe)⁺ + NHMe + 2 e⁻", "eV": {"ωB97M-V": 10.01, "PBE0-D3(BJ)": 9.91, "r²SCAN-D4": 9.81, "B2GP-PLYP-D3(BJ)": 10.12, "CCSD(T)": 10.26}, "agreement": "They agree on its sign, and span 0.45 eV (4% of ωB97M-V's).", "of_which_eV": {"zero-point": -0.09, "spin–orbit": 0.0}, "dissociation_energy_of_ScH(NHMe)2⁺_into_these_in_ωB97M-V_eV": 3.45}, {"dissociative ionisation": "e⁻ + ScH(NHMe)2 → ScH(NHMe) + NHMe⁺ (rearranged) + 2 e⁻", "eV": {"ωB97M-V": 10.01, "PBE0-D3(BJ)": 10.05, "r²SCAN-D4": 10.12, "B2GP-PLYP-D3(BJ)": 10.09, "CCSD(T)": 10.2}, "agreement": "They agree on its sign, and span 0.19 eV (2% of ωB97M-V's).", "of_which_eV": {"zero-point": 0.01, "spin–orbit": 0.0}, "dissociation_energy_of_ScH(NHMe)2⁺_into_these_in_ωB97M-V_eV": 3.45}, {"dissociative attachment": "e⁻ + ScH(NHMe)2 → ScH(NHMe)⁻ + NHMe", "eV": {"ωB97M-V": 3.45, "PBE0-D3(BJ)": 3.33, "r²SCAN-D4": 3.25, "B2GP-PLYP-D3(BJ)": 3.5, "CCSD(T)": 3.47}, "agreement": "They agree on its sign, and span 0.25 eV (7% of ωB97M-V's).", "of_which_eV": {"zero-point": -0.18, "spin–orbit": 0.0}, "dissociation_energy_of_ScH(NHMe)2⁻_into_these_in_ωB97M-V_eV": 3.6}, {"dissociative attachment": "e⁻ + ScH(NHMe)2 → ScH(NHMe) + NHMe⁻", "eV": {"ωB97M-V": 3.68, "PBE0-D3(BJ)": 3.68, "r²SCAN-D4": 3.67, "B2GP-PLYP-D3(BJ)": 3.77, "CCSD(T)": 3.81}, "agreement": "They agree on its sign, and span 0.14 eV (4% of ωB97M-V's).", "of_which_eV": {"zero-point": -0.19, "spin–orbit": 0.0}, "dissociation_energy_of_ScH(NHMe)2⁻_into_these_in_ωB97M-V_eV": 3.83}, {"ion pair": "e⁻ + ScH(NHMe)2 → ScH(NHMe)⁻ + NHMe⁺ (rearranged) + e⁻", "eV": {"ωB97M-V": 9.39, "PBE0-D3(BJ)": 9.43, "r²SCAN-D4": 9.44, "B2GP-PLYP-D3(BJ)": 9.46, "CCSD(T)": 9.42}, "agreement": "They agree on its sign, and span 0.07 eV (1% of ωB97M-V's).", "of_which_eV": {"zero-point": -0.04, "spin–orbit": 0.0}}]}], "notes": ["In ωB97M-V the lowest dissociative ionisation here is e⁻ + ScH(NHMe)2 → Sc(NHMe)2⁺ + H + 2 e⁻, at 8.69 eV. It's the lowest in the other methods too.", "In ωB97M-V the lowest dissociative attachment here is e⁻ + ScH(NHMe)2 → Sc(NHMe)2 + H⁻, at 2.48 eV. Another is lower in B2GP-PLYP-D3(BJ) and CCSD(T)."]}, "structures": [{"species": "ScH(NHMe)2", "spin": "singlet", "in_ωB97X-D3(BJ)": {"parts": [{"part": "Sc", "count": 1, "Hirshfeld_charge_e": 0.69}, {"part": "H", "count": 1, "distances_Å": {"Sc–H": 1.865}, "Hirshfeld_charge_e": -0.26}, {"part": "NHMe", "count": 2, "distances_Å": {"Sc–N": 1.977}, "Hirshfeld_charge_e": -0.21}], "angles_degrees": {"H–Sc–N": [119], "N–Sc–N": [122]}, "zero_point_energy_eV": 3.04, "atoms_Å": "Sc 0.000 0.000 0.000; H -1.203 -1.352 0.451; C 0.498 3.047 0.626; N -0.249 1.805 0.768; H 0.910 3.411 1.586; H -0.108 3.864 0.193; H 1.355 2.894 -0.050; H -1.040 1.938 1.393; C 2.569 0.411 -1.771; N 1.494 -0.408 -1.230; H 2.546 0.473 -2.875; H 3.572 0.050 -1.479; H 2.480 1.443 -1.393; H 1.567 -1.361 -1.577"}}, {"species": "ScH(NHMe)2⁺", "spin": "doublet", "⟨S²⟩_in_ωB97M-V": 0.75, "starts_relaxed": {"by the learned potential": 26, "by DFT": 4}, "in_ωB97X-D3(BJ)": {"parts": [{"part": "Sc", "count": 1, "Hirshfeld_charge_e": 0.68, "Hirshfeld_spin": 0.95}, {"part": "H", "count": 1, "distances_Å": {"Sc–H": 2.843}, "Hirshfeld_charge_e": 0.17, "Hirshfeld_spin": 0.0}, {"part": "NHMe", "count": 1, "distances_Å": {"Sc–N": 1.913}, "Hirshfeld_charge_e": -0.06, "Hirshfeld_spin": 0.02}, {"part": "NHMe", "count": 1, "distances_Å": {"Sc–N": 2.277}, "Hirshfeld_charge_e": 0.22, "Hirshfeld_spin": 0.02}], "angles_degrees": {"H–Sc–N": [19, 119], "N–Sc–N": [114]}, "zero_point_energy_eV": 3.269, "atoms_Å": "Sc 0.000 0.000 0.000; H -2.017 1.747 -0.981; C 2.030 -0.091 1.635; N 1.711 0.718 0.463; H 2.920 -0.730 1.504; H 1.187 -0.806 1.847; H 2.135 0.491 2.566; H 2.440 1.376 0.226; C -0.258 2.392 -1.852; N -1.201 1.318 -1.416; H 0.620 1.933 -2.329; H -0.730 3.084 -2.565; H 0.077 2.957 -0.972; H -1.563 0.838 -2.238"}}, {"species": "ScH(NHMe)2⁻", "spin": "doublet", "⟨S²⟩_in_ωB97M-V": 0.75, "starts_relaxed": {"by the learned potential": 26, "by DFT": 3}, "in_ωB97X-D3(BJ)": {"parts": [{"part": "Sc", "count": 1, "Hirshfeld_charge_e": 0.0, "Hirshfeld_spin": 0.93}, {"part": "H", "count": 1, "distances_Å": {"Sc–H": 1.915}, "Hirshfeld_charge_e": -0.29, "Hirshfeld_spin": 0.01}, {"part": "NHMe", "count": 2, "distances_Å": {"Sc–N": 2.033}, "Hirshfeld_charge_e": -0.36, "Hirshfeld_spin": 0.04}], "angles_degrees": {"H–Sc–N": [108, 116], "N–Sc–N": [108]}, "zero_point_energy_eV": 2.973, "atoms_Å": "Sc 0.000 0.000 0.000; H -1.666 -0.739 -0.588; C 0.179 3.141 -0.098; N -0.071 1.926 0.648; H 1.055 3.721 0.270; H -0.683 3.843 -0.113; H 0.394 2.892 -1.152; H -0.257 2.132 1.624; C 2.494 0.716 -1.798; N 1.313 -0.081 -1.548; H 2.437 1.323 -2.730; H 3.431 0.122 -1.862; H 2.639 1.433 -0.970; H 1.162 -0.751 -2.295"}}], "notes_on_the_results": {"doubts": ["In the reference determinant of CCSD(T), ScH(NHMe)⁻ is a mixture of spins (⟨S²⟩ is 0.51, against 0.00 for a pure singlet), which makes CCSD(T) less sure."]}, "run_times": ["ωB97X-D3(BJ) relaxations of a neutral species, with its vibrations, and its single points in four functionals and with spin–orbit coupling, and its ions at that structure, its Hartree–Fock orbitals and its dipole in small fields, in PySCF, 5 runs (1 to 14 atoms): 6 to 967 s each on 4 vCPUs (AMD EPYC).", "CCSD(T) in a quadruple-zeta basis, in PySCF, 11 runs (13 to 14 atoms): 206 to 2,130 s each on 16 vCPUs (AMD EPYC, Intel Xeon).", "search over the ions' shapes, conformers and spins, with the learned potential OrbMol-v2, 4 runs (6 to 14 atoms): 38 to 96 s each on 4 vCPUs (AMD EPYC).", "ωB97X-D3(BJ) relaxations of a cation, with its vibrations, and its single points in four functionals and with spin–orbit coupling, in PySCF, 5 runs (1 to 14 atoms): 4 to 1,244 s each on 4 vCPUs (AMD EPYC).", "ωB97X-D3(BJ) relaxations of an anion, with its vibrations, and its single points in four functionals and with spin–orbit coupling, in PySCF, 5 runs (1 to 14 atoms): 4 to 1,727 s each on 4 vCPUs (AMD EPYC).", "CCSD(T) in a quadruple-zeta basis, in PySCF, 6 runs (1 to 6 atoms): 4 to 38 s each on 4 vCPUs (AMD EPYC).", "search over shapes, conformers and spins, with the learned potential OrbMol-v2 (8 atoms): 21 s on 4 vCPUs (AMD EPYC).", "CCSD(T) in a quadruple-zeta basis, in PySCF, 3 runs (8 atoms): 46 to 551 s each on 8 vCPUs (AMD EPYC)."]}